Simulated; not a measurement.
{"formula": "Tl2SnS2", "space_group": "P2_1/c", "property": "Mössbauer parameters", "of": {"nucleus": "119Sn"}, "method": {"name": "r²SCAN+rVV10", "program": "dft", "known_error": "In our tests its isomer shifts missed 27 measured ones by 0.12 mm/s on average, and its splittings were typically a quarter off, and too large for tin(II)."}, "notes": ["The parameters are for atoms at rest. Velocities are for the γ ray of 23.87 keV. The splitting has the sign of eQVzz, for the excited level's tabulated quadrupole moment Q of −132 mb (Stone, IAEA, INDC(NDS)-0833, 2021).", "The isomer shift is against CaSnO₃ or SnO₂, from the density at the nucleus by a straight line that is fitted to the measured shifts of 27 sites. How well it ranks similar crystals hasn't been tested.", "Spin–orbit coupling is left out, which can move the gradients at and beside Tl and Sn. In our tests it moved some heavy elements' by next to nothing, and Bi's in Bi₂Se₃ by over half.", "The remaining notes are on the crystal's structure and ground state.", "Without spin–orbit coupling, a narrow gap in r²SCAN+rVV10 of a compound of Sb, Te, Hg or Tl can be too wide as well as too narrow."], "values": {"sites": {"Sn": {"isomer_shift_mm_per_s": 2.99, "quadrupole_splitting_mm_per_s": 1.27, "Vzz_1e21_V_per_m2": -15.3, "asymmetry": 0.08, "Vzz_axis": "at 46° to its shortest bond (to S)"}}}, "structure": {"cell": {"a": 10.498, "b": 7.45, "c": 7.58, "beta": 110.71}, "sites": [["Tl", "4e", 0.0427, 0.2243, 0.0903], ["Tl", "4e", 0.3082, 0.5678, 0.9485], ["Sn", "4e", 0.336, 0.099, 0.9891], ["S", "4e", 0.1581, 0.5983, 0.226], ["S", "4e", 0.4918, 0.6544, 0.6767]], "relaxed_in": "r²SCAN+rVV10", "starting_structure": "a calculated one from the Alexandria database"}, "ground_state": {"method": "r²SCAN+rVV10", "program": "dft", "energy_above_hull_meV_per_atom": 28, "magnetic_order": "none"}, "notes_on_the_results": {"notes": ["By Löwdin's projections, Sn's valence shell holds 1.63 s and 1.84 p electrons, of which the p orbital along the axis of Vzz holds 0.73 electrons, and the two across it 0.55 each on average. These counts move charge from anions to cations, so they compare only between sites with like neighbours, and to about 0.03 electron. In our tests an imbalance of under 0.2 electron followed the gradient poorly. In a few test crystals an s electron was worth about +3.6 mm/s of shift, and a p electron −0.4."]}, "run_times": {"this_property": ["r²SCAN+rVV10 single point with electric field gradients (20 atoms, 72 k-points): 8 s on 16 vCPUs (AMD EPYC).", "r²SCAN+rVV10 single point (20 atoms, 72 k-points): 9 s on 16 vCPUs (AMD EPYC).", "Together these used 4.5 vCPU-minutes."]}}